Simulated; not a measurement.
{"formula": "ZrTi2Co2", "space_group": "Cmc2_1", "property": "orbital make-up of the electronic states", "method": {"name": "r²SCAN, with Löwdin's projections of the states", "program": "our DFT code", "known_error": "In our tests on 61 crystals, our DFT code and VASP agreed within 0.05 eV on a centre and 1 point on a share nine times in ten, but another choice of orbitals often changes a share by 10 to 60% of itself, and typically moves a centre by 0.1 eV, or by 0.3 for an early metal's d and 0.7 for a metal's p."}, "notes": ["Our DFT code projects the states on free atoms' orbitals, made orthogonal by Löwdin's method, and our own script averages over energy, so counts and shares are approximate.", "A shell's centre is the mean energy of the middle 80% of its filled states, over all its element's atoms, and its marks are the means around their 10% and 90% points. Its count includes its share of the bonds, so a formally empty shell has one too.", "Energies are from the Fermi level, and states are counted down to −12 eV, or −17 for Zr 4d and Ti 3d. A shell may have gaps between its marks, so its centre is a mean and needn't be a level. Weight in a distant band can pull a mark far out, and the centre too.", "Densities of states are of both spins, and are converged to about 5%, except beside narrow peaks and in dips. Those at the Fermi level are averaged over about 0.1 eV, so beside a steep edge they take in its tail.", "The rest of the states lies in shells that aren't named, such as most elements' outer s, or in no orbital, as between the atoms. Most metals' empty p shells aren't projected on, so their neighbours' counts and shares take in part of that weight.", "The remaining notes are on the crystal's structure and ground state.", "r²SCAN puts the magnetic metals Cr, Fe and Co too low in energy beside many of their compounds, so one that has been made can seem unstable, most of all where that element is among its competing phases."], "structure": {"cell": {"a": 3.258, "b": 11.886, "c": 8.056}, "sites": [["Zr", "4a", 0, 0.0929, 0], ["Ti", "4a", 0, 0.1856, 0.3784], ["Ti", "4a", 0, 0.3889, 0.1574], ["Co", "4a", 0, 0.2552, 0.6763], ["Co", "4a", 0, 0.4556, 0.8322]], "relaxed_in": "r²SCAN", "starting_structure": "a calculated one from the Alexandria database"}, "values": {"filled_shells": {"Zr 4d": {"electrons_per_atom": 3.1, "centre_eV": -2.09, "lower_mark_eV": -3.7, "upper_mark_eV": -0.4}, "Ti 3d": {"electrons_per_atom": 2.9, "centre_eV": -1.97, "lower_mark_eV": -3.5, "upper_mark_eV": -0.4}, "Co 3d": {"electrons_per_atom": 7.9, "centre_eV": -2.12, "lower_mark_eV": -3.1, "upper_mark_eV": -1.1}}, "states_at_the_fermi_level_per_eV_per_atom": 0.86, "mean_states_per_eV_per_atom_in_ranges_from_the_fermi_level": {"−1.5 to 0 eV": 0.94, "−0.3 to 0 eV": 0.77, "0 to 0.3 eV": 0.9, "0 to 1.5 eV": 1.11}, "shares_at_the_fermi_level_percent": {"Ti 3d": 34, "Co 3d": 25, "Zr 4d": 22, "the rest": 19}, "states_at_the_fermi_level_per_eV_per_atom_of_its_element": {"Zr 4d": 0.96, "Ti 3d": 0.73, "Co 3d": 0.54}}, "ground_state": {"method": "r²SCAN", "program": "our DFT code", "energy_above_hull_meV_per_atom": 180, "magnetic_order": "none"}, "notes_on_the_results": {"notes": ["Within 1.5 eV of the Fermi level the density of states, per eV and atom and averaged over about 0.1 eV, is highest (1.61) at the lower end of that range. Within 1.5 eV of the Fermi level it is lowest (0.68) at −0.20 eV."]}, "run_times": {"this_property": ["Our DFT code, r²SCAN single point with density of states (10 atoms, 605 k-points, 3,528-point k-mesh for the density of states): 2.5 min on 16 vCPUs (Intel Xeon)."]}}